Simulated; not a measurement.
{"material": "amorphous SiO₂/largely crystalline HfO₂ with an oxide layer of Mg", "family": "dipole layers between amorphous silica and largely crystalline hafnia", "design": {"dopant": "Mg", "codopant": null, "share": 50}, "added_cations_1e14_per_cm2": {"Mg": 7.26}, "method": "Learned potentials made this structure. NEP89 quenched the two films, and PET-MAD relaxed them, and then, with every mass set to 25 u, melted the middle of the stack at 5000 K, held it at 3200 K for 4.5 ps, cooled it to 1400 K in 9 ps and then to 100 K, and relaxed it. r²SCAN at 500 eV (PAW, Γ point, dipole correction) then relaxed it for up to 12 steps, towards 0.12 eV/Å. Atoms tagged 0 stayed where the potentials put them, and those tagged 2 moved as one body. A threshold shift is the vacuum step of a blank, which is the same stack with a layer of HfO₂, less this stack's.", "check_against_measurements": "This method missed its check: for six elements, differences between mean shifts were 0.32 V off, where 0.25 was allowed and predicting no change gives 0.44. That supports a large change's direction, and not its size. The other quantities are unchecked.", "limits": "There is no silicon channel, gate metal or fixed charge, and the layer was put at the interface by hand. The potentials have no explicit long-range electrostatics. PET-MAD's energies favour large dipoles more than r²SCAN's do, so it probably exaggerates differences between layers. The slab's free faces can set its gap.", "note": "This is one small glass. Its step scatters by about 0.8 V from glass to glass, so only the mean of many is a prediction. A state's shares are as the DFT code divides it among the atoms, and another division would give other shares.", "caution": "Some of these results are doubtful; see the notes after them.", "zero_of_the_shifts": "The blank only adds HfO₂ to HfO₂, which should shift nothing, yet its vacuum step lies 0.26 ± 0.05 V from that of the stack with no layer, for an unknown cause. So the zero of these shifts is unsure by about that much, and those from the blank were mostly more negative than the measured ones.", "threshold_shift_of_all_cells_V": {"mean": -0.404, "standard_error": 0.085, "cells": 128, "mean_from_the_stack_with_no_layer": -0.139}, "r2SCAN": {"vacuum_step_hafnia_less_silica_eV": 0.133, "slab_gap_eV": 3.249, "highest_filled_state_shares": {"O": 0.95, "Si": 0.0, "Hf": 0.05, "Mg": 0.0}, "lowest_empty_state_shares": {"O": 0.56, "Si": 0.41, "Hf": 0.03, "Mg": 0.0}, "threshold_shift_V": -1.428, "largest_force_left_eV_per_angstrom": 0.061, "dopants": {"Mg": {"effective_coordination_number": 4.43, "oxygen_bond_angstrom": 2.013, "share_of_its_oxygens_on_Si": 0.33, "share_of_its_oxygens_on_Hf": 0.89}}, "Si_O_Si_bridges": 38, "oxygens_on_one_Si": 19, "O_O_bonds": 0}, "structure_from_the_learned_potentials": {"cell_angstrom": [10.5, 10.5, 28.0], "elements": "O O Si O O O O Si O O O Si O O O Si O Si Si O O O O O O O Si O Si Si O O O Si O O Si O Si O Si O O O O Si O O Si O Si O O O O Si O O Si O O Si Si O O Si Si O Si Si O O O O Hf O O O O O O O O O Hf Hf O Hf Hf O O Hf O Hf O O O Hf O Hf Hf O O O O O O Hf Hf O O O Hf Hf O O Hf O Hf O O Hf O O O Hf O O O O Hf Hf O Hf O O O Hf O O O O Hf Hf O Mg O Mg Mg O Mg O O Mg O Mg Mg Mg O O", "tags": "1000100110000110010010110010011010101111100110011111001110000100111100112212111222122212111221121121212122212211121212112222122111122211211121211111111111111111", "positions_angstrom": [[6.398, 9.393, 9.941], [10.329, 9.98, 5.565], [3.38, 1.358, 6.268], [6.757, 5.049, 8.462], [0.542, 9.581, 10.213], [6.169, 8.656, 5.765], [4.841, 9.188, 7.947], [3.636, 8.892, 11.829], [6.464, 2.993, 15.441], [3.032, 5.545, 5.34], [8.821, 7.913, 5.641], [7.364, 7.682, 6.308], [7.902, 3.769, 6.493], [8.179, 7.571, 10.43], [2.78, 2.759, 10.293], [0.332, 0.782, 6.383], [10.494, 8.426, 7.673], [3.901, 2.206, 9.283], [10.331, 9.633, 8.762], [9.469, 2.91, 8.489], [10.334, 0.345, 15.281], [4.723, 3.605, 9.089], [6.707, 3.062, 10.69], [4.767, 0.899, 9.924], [10.488, 4.592, 6.785], [1.016, 7.548, 5.374], [10.014, 3.768, 9.796], [3.54, 8.05, 6.002], [9.413, 3.357, 6.928], [4.628, 6.042, 12.617], [0.522, 2.394, 13.73], [0.295, 0.471, 7.987], [1.095, 6.901, 14.338], [10.304, 8.426, 6.043], [4.254, 5.444, 14.068], [1.853, 0.997, 5.948], [0.639, 8.896, 11.71], [6.21, 6.42, 12.706], [3.237, 3.693, 11.594], [10.425, 2.954, 11.148], [1.0, 1.459, 15.019], [9.912, 2.078, 6.061], [6.963, 6.157, 6.005], [9.985, 4.837, 13.049], [0.844, 4.593, 9.25], [3.625, 4.202, 6.106], [1.872, 6.428, 7.505], [2.142, 9.261, 12.262], [7.697, 8.598, 9.325], [3.755, 8.968, 10.211], [6.205, 3.977, 9.558], [1.348, 2.495, 16.246], [3.558, 1.579, 7.875], [3.666, 2.724, 5.416], [4.212, 5.026, 11.383], [4.919, 9.753, 9.442], [4.685, 9.936, 12.452], [4.324, 0.111, 5.801], [2.386, 6.914, 6.022], [5.187, 4.408, 6.474], [7.48, 7.823, 7.908], [7.155, 6.951, 13.971], [4.714, 9.126, 6.346], [2.556, 3.998, 7.33], [0.456, 7.311, 11.36], [0.404, 3.543, 12.614], [6.567, 1.582, 14.67], [1.915, 4.148, 12.364], [6.7, 4.818, 6.851], [1.29, 4.928, 7.741], [8.951, 4.874, 10.254], [8.744, 9.791, 9.05], [6.456, 5.573, 22.596], [1.206, 8.327, 20.835], [1.172, 5.696, 18.428], [1.198, 5.6, 20.644], [9.947, 1.485, 18.109], [7.183, 1.695, 13.143], [5.057, 1.156, 14.22], [4.71, 8.329, 20.823], [4.708, 0.354, 20.638], [6.456, 0.323, 22.591], [6.658, 8.21, 14.866], [2.953, 5.575, 22.59], [9.958, 9.447, 21.133], [8.204, 1.61, 22.228], [2.51, 5.545, 16.806], [8.205, 6.859, 22.225], [5.517, 1.298, 12.188], [8.174, 3.838, 17.367], [7.23, 0.479, 15.556], [4.706, 1.612, 22.222], [4.704, 3.078, 20.833], [4.854, 0.491, 18.528], [6.325, 4.67, 18.992], [9.956, 8.012, 22.66], [2.731, 7.094, 18.824], [1.028, 9.002, 14.829], [6.454, 8.014, 22.647], [4.362, 5.717, 18.458], [4.706, 6.864, 22.217], [10.058, 6.837, 18.62], [6.454, 2.764, 22.657], [4.354, 2.139, 17.601], [1.202, 3.075, 20.832], [9.953, 5.57, 22.596], [8.212, 8.324, 20.835], [9.282, 6.371, 11.524], [9.951, 4.194, 21.125], [9.952, 2.762, 22.653], [6.378, 9.538, 18.905], [10.185, 4.297, 19.011], [8.412, 0.401, 18.546], [2.952, 4.195, 21.125], [9.913, 9.6, 19.112], [2.959, 8.014, 22.646], [3.1, 8.528, 17.414], [9.959, 0.322, 22.604], [9.848, 6.14, 14.884], [4.888, 4.574, 16.84], [2.953, 2.763, 22.652], [2.959, 9.446, 21.122], [8.211, 0.348, 20.647], [4.707, 5.599, 20.64], [10.323, 5.198, 16.534], [1.204, 1.61, 22.224], [2.96, 0.322, 22.589], [3.041, 8.39, 15.294], [3.834, 7.402, 12.364], [7.527, 6.963, 17.56], [6.291, 3.206, 17.516], [6.456, 4.195, 21.127], [8.202, 3.071, 20.833], [1.203, 6.861, 22.224], [6.684, 1.58, 18.607], [8.306, 9.513, 17.108], [8.203, 5.598, 20.644], [8.45, 5.509, 18.492], [2.881, 4.329, 18.971], [3.005, 10.006, 18.862], [1.201, 0.352, 20.644], [1.191, 9.096, 16.998], [6.462, 9.447, 21.122], [6.514, 8.538, 16.98], [10.341, 9.336, 13.03], [0.973, 0.214, 18.595], [4.857, 7.346, 17.388], [3.005, 3.483, 17.008], [8.683, 9.815, 15.113], [8.594, 7.167, 13.246], [4.025, 10.158, 14.851], [2.202, 0.388, 14.705], [9.715, 8.076, 15.519], [10.091, 3.22, 17.257], [7.502, 5.69, 14.92], [5.781, 4.755, 15.098], [2.811, 6.369, 15.051], [9.847, 8.387, 17.538], [4.21, 2.693, 12.368], [4.709, 9.861, 16.804]]}, "structure_after_r2SCAN": {"cell_angstrom": [10.5, 10.5, 28.0], "elements": "O O Si O O O O Si O O O Si O O O Si O Si Si O O O O O O O Si O Si Si O O O Si O O Si O Si O Si O O O O Si O O Si O Si O O O O Si O O Si O O Si Si O O Si Si O Si Si O O O O Hf O O O O O O O O O Hf Hf O Hf Hf O O Hf O Hf O O O Hf O Hf Hf O O O O O O Hf Hf O O O Hf Hf O O Hf O Hf O O Hf O O O Hf O O O O Hf Hf O Hf O O O Hf O O O O Hf Hf O Mg O Mg Mg O Mg O O Mg O Mg Mg Mg O O", "tags": "1000100110000110010010110010011010101111100110011111001110000100111100112212111222122212111221121121212122212211121212112222122111122211211121211111111111111111", "positions_angstrom": [[6.403, 9.317, 9.961], [10.329, 9.98, 5.565], [3.38, 1.358, 6.268], [6.757, 5.049, 8.462], [0.554, 9.562, 10.187], [6.169, 8.656, 5.765], [4.841, 9.188, 7.947], [3.605, 8.775, 11.761], [6.246, 3.018, 15.24], [3.032, 5.545, 5.34], [8.821, 7.913, 5.641], [7.364, 7.682, 6.308], [7.902, 3.769, 6.493], [8.276, 7.548, 10.394], [2.843, 2.65, 10.352], [0.332, 0.782, 6.383], [10.494, 8.426, 7.673], [3.947, 2.172, 9.295], [10.331, 9.633, 8.762], [9.469, 2.91, 8.489], [10.292, 0.148, 15.214], [4.723, 3.605, 9.089], [6.754, 3.034, 10.65], [4.826, 0.857, 9.904], [10.488, 4.592, 6.785], [1.016, 7.548, 5.374], [10.035, 3.739, 9.79], [3.54, 8.05, 6.002], [9.413, 3.357, 6.928], [4.561, 5.988, 12.59], [0.424, 2.216, 13.671], [0.295, 0.471, 7.987], [0.961, 6.757, 14.264], [10.304, 8.426, 6.043], [4.194, 5.446, 14.056], [1.853, 0.997, 5.948], [0.671, 8.827, 11.651], [6.089, 6.539, 12.659], [3.289, 3.495, 11.708], [10.455, 2.883, 11.103], [0.937, 1.278, 14.945], [9.912, 2.078, 6.061], [6.963, 6.157, 6.005], [9.983, 4.723, 12.996], [0.866, 4.564, 9.247], [3.625, 4.202, 6.106], [1.872, 6.428, 7.505], [2.149, 9.244, 12.211], [7.725, 8.577, 9.33], [3.736, 8.937, 10.152], [6.22, 3.956, 9.548], [1.25, 2.317, 16.168], [3.558, 1.579, 7.875], [3.666, 2.724, 5.416], [4.26, 4.817, 11.474], [4.936, 9.717, 9.447], [4.718, 9.721, 12.423], [4.324, 0.111, 5.801], [2.386, 6.914, 6.022], [5.187, 4.408, 6.474], [7.48, 7.823, 7.908], [7.098, 7.003, 13.887], [4.714, 9.126, 6.346], [2.556, 3.998, 7.33], [0.554, 7.245, 11.254], [0.394, 3.411, 12.6], [6.694, 1.595, 14.651], [1.949, 3.948, 12.459], [6.7, 4.818, 6.851], [1.29, 4.928, 7.741], [8.98, 4.852, 10.238], [8.739, 9.796, 9.033], [6.368, 5.292, 22.5], [1.117, 8.046, 20.739], [1.072, 5.453, 18.352], [1.109, 5.318, 20.548], [9.896, 1.256, 18.046], [7.259, 1.61, 13.104], [5.303, 0.792, 14.263], [4.621, 8.048, 20.727], [4.62, 0.073, 20.542], [6.368, 0.042, 22.495], [6.717, 8.31, 14.783], [2.865, 5.293, 22.494], [9.87, 9.166, 21.037], [8.116, 1.329, 22.132], [2.31, 5.303, 16.688], [8.116, 6.578, 22.129], [5.575, 1.08, 12.245], [8.064, 3.552, 17.255], [7.568, 0.876, 15.742], [4.617, 1.33, 22.126], [4.616, 2.796, 20.737], [4.759, 0.261, 18.455], [6.235, 4.363, 18.886], [9.867, 7.73, 22.564], [2.658, 6.846, 18.731], [0.932, 8.837, 14.773], [6.365, 7.733, 22.551], [4.283, 5.468, 18.419], [4.617, 6.583, 22.121], [9.959, 6.586, 18.524], [6.365, 2.483, 22.561], [4.246, 1.864, 17.456], [1.113, 2.794, 20.736], [9.864, 5.289, 22.5], [8.123, 8.043, 20.739], [9.372, 6.331, 11.491], [9.862, 3.912, 21.029], [9.864, 2.481, 22.557], [6.245, 9.246, 18.831], [10.104, 4.031, 18.892], [8.326, 0.229, 18.45], [2.864, 3.914, 21.029], [9.789, 9.366, 19.007], [2.871, 7.732, 22.55], [3.008, 8.286, 17.332], [9.871, 0.04, 22.508], [9.712, 6.004, 14.828], [4.743, 4.334, 16.809], [2.865, 2.482, 22.556], [2.87, 9.165, 21.026], [8.123, 0.067, 20.551], [4.618, 5.318, 20.544], [10.094, 4.997, 16.44], [1.116, 1.329, 22.128], [2.872, 0.041, 22.493], [2.944, 8.208, 15.206], [3.656, 7.227, 12.15], [7.409, 6.687, 17.533], [6.181, 2.934, 17.372], [6.367, 3.914, 21.031], [8.114, 2.789, 20.737], [1.114, 6.58, 22.128], [6.558, 1.338, 18.548], [8.133, 9.313, 17.036], [8.115, 5.317, 20.548], [8.375, 5.212, 18.394], [2.807, 4.091, 18.87], [2.919, 9.743, 18.774], [1.113, 0.071, 20.548], [1.1, 8.86, 16.935], [6.374, 9.165, 21.026], [6.4, 8.258, 16.999], [10.316, 9.192, 12.944], [0.881, -0.056, 18.519], [4.732, 7.044, 17.209], [2.911, 3.264, 16.919], [8.541, 9.745, 15.158], [8.542, 7.067, 13.144], [3.988, 9.978, 14.835], [2.17, 0.242, 14.645], [9.598, 7.933, 15.454], [9.977, 2.965, 17.125], [7.366, 5.74, 14.864], [5.666, 4.821, 15.168], [2.651, 6.188, 14.99], [9.721, 8.16, 17.471], [4.232, 2.444, 12.467], [4.656, 9.609, 16.739]]}, "notes_on_the_results": {"known_limit": "The melt's height was fixed by an assumed volume for each oxide, mostly near its crystal's, so the added thickness largely repeats that input, and says little about which volumes suit a glass. Also, the blank's own HfO₂ opens about two Si–O–Si bridges a cell, and leaves about four more oxygens on one Si, so a gain in bridges against the blank needn't mean that a layer makes any. "}, "run_times": ["melt and quench of 2 cells with the learned potential PET-MAD, 64 runs (160 atoms): 1,959 to 4,689 s each on 4 vCPUs (AMD EPYC, Intel Xeon).", "r²SCAN relaxation, 128 runs (160 atoms): 95 to 532 s each on 16 vCPUs (AMD EPYC, Intel Xeon).", "HSE06 single point, 4 runs (160 atoms): 400 to 609 s each on 16 vCPUs (AMD EPYC, Intel Xeon)."]}